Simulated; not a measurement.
{"formula": "YbNb(BO3)2", "space_group": "R-3", "property": "plasma frequency and Fermi velocity", "method": {"name": "r²SCAN", "program": "The DFT code and BoltzTraP2 26.3.1", "known_error": "In our tests on 28 metals, its plasma frequencies missed the measured ones by 13% in the median and were mostly too high, most of all in the magnets Fe and FeSn, at 1.7 and 2.6 times the measured."}, "notes": ["BoltzTraP2 interpolated the bands from 2708 irreducible k-points. The sums over the Fermi surface are at 300 K, without spin–orbit coupling, averaged over magnetic domains. The plasma frequency is Drude's, unscreened. All electrons are taken to have one mean free path λ, which isn't calculated. Correlations that make electrons heavier are left out.", "These are the figures of the magnetic order that is given, and can change much with that order.", "The remaining notes are on the crystal's structure and ground state.", "r²SCAN binds trivalent Yb too weakly, by about 0.6 eV for each Yb atom beyond its usual error, and divalent YbCl₂ by 0.4, in our tests against measurement. It also puts Yb's filled 4f levels too high, which narrows the gap of a compound of divalent Yb or closes it.", "r²SCAN can give a metal moments that are too large, or that the real one lacks, and can choose the wrong order."], "caution": "The crystal's structure or ground state is in some doubt; see the notes after the results.", "structure": {"cell": {"a": 4.884, "c": 16.056}, "sites": [["Yb", "3a", 0, 0, 0], ["Nb", "3b", 0, 0, 0.5], ["B", "6c", 0, 0, 0.2439], ["O", "18f", 0.0252, 0.2938, 0.2451]], "relaxed_in": "r²SCAN", "starting_structure": "a calculated one from the Alexandria database"}, "values": {"plasma_frequency_eV": 0.68, "rms_fermi_velocity_1e5_m_per_s": 0.61, "resistivity_times_mean_free_path_1e-16_ohm_m2": 73.4, "lowest_plasma_frequency_eV": 0.63, "highest_plasma_frequency_eV": 0.76, "resistivity_times_mean_free_path_along_best_axis_1e-16_ohm_m2": 58.0, "resistivity_times_mean_free_path_along_worst_axis_1e-16_ohm_m2": 84.6, "spin_polarisation_of_current_percent": 100}, "ground_state": {"method": "r²SCAN", "program": "dft", "energy_above_hull_meV_per_atom": 50, "magnetic_order": "ferrimagnetic", "kind_of_order_is_decided_in_this_method": false}, "notes_on_the_results": {"notes": ["The plasma frequency is 0.63 eV in the ab plane and 0.76 along c, with a root mean square of 0.68.", "The resistivity times λ is 84.6 × 10⁻¹⁶ Ω m² in the ab plane and 58.0 along c, with a harmonic mean of 73.4.", "The mean plasma frequency is 0.68 eV for the majority spin and 0.00 eV for the minority spin, which add in squares. In these sums the two spins have 0.52 and 0.00 states per eV and atom. With one relaxation time, the current's spin polarisation is 100%, in favour of the majority spin.", "The remaining notes are on the crystal's structure and ground state.", "The magnetic order is undecided, since the lowest states are too close to rank with confidence.", "A distortion to a lower symmetry strains the crystal by up to 1.2% and shifts atoms by up to 0.01 Å, which is averaged out in the structure that is given.", "With an open 4f shell on Yb, the crystal may really have a gap: in our tests r²SCAN left none in NaYbS₂, to which HSE06 gave 2.2 eV."]}, "run_times": {"this_property": ["r²SCAN single point with band energies, 7 runs (10 atoms, 800 k-points, spin-polarised): from 45 s (bands at 320 k-points) to 75 s (bands at 903 k-points) on 16 vCPUs (Intel Xeon), summing to 6.3 min.", "BoltzTraP2, band interpolation and Boltzmann transport, 3 runs (10 atoms, 5 bands): from 3 s (386 irreducible k-points) to 32 s (2,708 irreducible k-points) on 4 vCPUs (AMD EPYC), summing to 40 s.", "Together these used 1.7 vCPU-hours."]}}